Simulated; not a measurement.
{"material": "TiGe₂ on InAlAs₂(001)", "family": "semiconductors under one contact", "design": {"semiconductor": "InAlAs2", "face": "(001)", "contact": "TiGe2"}, "name": "TiGe₂ on InAlAs₂(001)", "semiconductor": "InAlAs2", "semiconductor_face": "(001)", "contact": "TiGe2", "contact_structure": "C54", "contact_space_group": "Fddd", "spin": "none, so any magnetic order is left out", "terminating_element": null, "segregated_element": null, "method": "Periodic cells of alternating semiconductor and contact, each with two interfaces and its own orientation of the contact, which takes the strain. The learned potential PET-MAD chose each cell's endings and arrangement. Our DFT code then relaxed all but the semiconductor's middle in r²SCAN (PAW, 480 eV). A barrier joins r²SCAN's Fermi level to the bulk's HSE06 band edges through the electrostatic potential in that middle, with spin–orbit coupling in the valence edge. It and the interface energy are means of the cell's two interfaces. The interface energy is against the bulk semiconductor and the strained contact, whose strain energy is the learned potential's, at the chemical potentials given, which are in the middle of any range that is left free, and against the pure element for any added atoms. That with no reservoir has each cell at the potentials that favour it least, of those that the two crystals allow with the difference between the two mixed elements held as given. A relaxation has settled once its forces are under 0.12 eV/Å and the next step promises under 0.03 eV, or once they are under 0.35 eV/Å and two steps have gained under 0.03 eV.", "check_against_measurements": {"summary": "The calculated electron barriers were compared with 84 published values, for cleanly laid metals and a few silicides on 16 semiconductors, and their difference between two semiconductors under one contact was 0.42 eV off (root mean square), or 0.38 eV without two partly finished cases. Diamond, SiC, GaN and ZnO were then set aside, as their barriers had been 0.6 to 1.2 eV off in separate checks of changing the contact, and on the other eleven it was 0.30 eV off, against 0.58 eV for predicting none, with barriers that were 0.16 eV too low on average, and nearly 0.4 eV on ZnS, ZnTe and CdTe. The difference between two contacts on one III–V crystal was worse than predicting none, and so was that between two nitrides or other such compounds on Si or Ge. On Ge, counting a later comparison, six of the seven contacts that were calculated under 0.35 eV measure 0.49 to 0.60. The ordered alloys, InAs, GaSb, AlSb, AlP, BP, BAs, BeTe, CdSe, the polar faces of CdS, compound contacts on any of these but Si and Ge, hole barriers, interface energies and the effect of changing the face are unchecked.", "properties": {"electron barrier": {"bar": "missed, with an error in a change of 0.42 eV, against a bar of 0.40 and 1.50 for predicting no change, once two partly finished cases are counted", "least_change_taken_as_resolved": "0.45 eV"}}, "failed": {"a barrier's change between two contacts on one III–V crystal": "an error in a change of 0.22 eV, against a bar of 0.40 and 0.17 for predicting no change", "a barrier's change between two nitrides or other such compounds on Si or Ge": "an error in a change of 0.36 eV, against a bar of 0.40 and 0.26 for predicting no change"}}, "notes": ["arsenic's chemical potential is against its layers as r²SCAN relaxed them, which lie much further apart than in grey arsenic", "every interface is clean and at 0 K; the search lets the outer 3 to 4 Å of each crystal mix, which for a reactive metal can take up most or all of the contact, as that may be only 11 Å thick", "the search is short and can miss the lowest arrangement, and the barriers have no image lowering or band bending", "the k-mesh is shifted to leave out the zone's centre, so states at a band's very edge aren't sampled; a negative barrier means that the Fermi level lies in the band, and its size is rough", "VASP supplied the band edges' small steps from the k-mesh to the true extrema, and the spin–orbit shift", "the two mixed elements' chemical potentials differ as the energies of formation of InAs and AlAs do, or as nearly as the contact allows", "InAlAs₂ is an ordered crystal, which stands for the alloy with equal parts"], "caution": "Some of these results are doubtful; see the notes after them.", "electron_barrier_eV": 0.4, "hole_barrier_eV": 0.96, "hse06_band_gap_eV": 1.36, "interface_energy_J_per_m2": 1.02, "interface_energy_with_no_reservoir_J_per_m2": 1.46, "values_are": "means over the cells", "cells_without_a_result": 0, "barrier_standard_error_eV": 0.08, "barrier_standard_error_is": "from the difference between a cell's two interfaces", "chemical_potentials_against_the_elements_eV": {"In": -0.37, "Al": -0.85, "As": -0.37, "Ti": -0.6, "Ge": -0.3}, "cells": [{"contact_face": "(111)", "contact_strains_percent": [4.8, 1.4], "area_angstrom2": 103.6, "formula": "Al24As54Ge55In24Ti35", "electron_barrier_eV": 0.37, "hole_barrier_eV": 0.99, "interface_energy_J_per_m2": 0.86, "rough_electron_barriers_at_the_semiconductors_upper_and_lower_faces_from_the_field_in_its_middle_eV": [0.25, 0.49], "k_mesh": [4, 2, 1], "largest_force_eV_per_angstrom": 0.06, "relaxation_settled": true, "thickest_mixed_layer_angstrom": 0.3, "contact_atoms": 90, "contact_atoms_over_3.6_angstrom_from_the_semiconductors": 56, "structure_from_the_learned_potential": {"lattice_angstrom": [[8.311, 0.0, 0.0], [0.0, 12.467, 0.0], [-1.326, -4.151, 39.635]], "species": ["Ge", "Ge", "Ge", "Ge", "Ge", "Ge", "Ge", "Ge", "Ge", "Ge", "Ti", "Ti", "Ge", "Ge", "Ti", "Ti", "Ti", "Ti", "Ti", "Ti", "Ge", "Ge", "Ge", "As", "As", "Ti", "As", "As", "As", "As", "In", "In", "In", "In", "In", "In", "As", "As", "As", "As", "As", "As", "Al", "Al", "Al", "Al", "Al", "Al", "As", "As", "As", "As", "As", "As", "In", "In", "In", "In", "In", "In", "As", "As", "As", "As", "As", "As", "Al", "Al", "Al", "Al", "Al", "Al", "As", "As", "As", "As", "As", "As", "In", "In", "In", "In", "In", "In", "As", "As", "As", "As", "As", "As", "Al", "Al", "Al", "Al", "Al", "Al", "As", "As", "As", "As", "As", "As", "In", "In", "In", "In", "In", "In", "As", "As", "As", "As", "As", "As", "Al", "Al", "Al", "Al", "Al", "Al", "As", "Ti", "As", "As", "As", "As", "As", "Ti", "Ge", "Ge", "Ti", "Ge", "Ti", "Ge", "Ge", "Ti", "Ti", "Ti", "Ti", "Ti", "Ti", "Ge", "Ge", "Ge", "Ge", "Ge", "Ge", "Ge", "Ge", "Ge", "Ge", "Ge", "Ge", "Ge", "Ge", "Ge", "Ti", "Ti", "Ti", "Ti", "Ti", "Ti", "Ti", "Ti", "Ge", "Ge", "Ge", "Ge", "Ge", "Ge", "Ge", "Ge", "Ge", "Ge", "Ge", "Ge", "Ge", "Ge", "Ge", "Ge", "Ti", "Ti", "Ti", "Ti", "Ti", "Ti", "Ti", "Ti", "Ge", "Ge", "Ge", "Ge"], "cartesian_positions_angstrom": [[1.782, 0.288, -16.083], [5.868, 9.655, -16.055], [1.692, 6.5, -15.979], [5.968, 3.4, -15.966], [8.405, 10.692, -15.776], [4.238, 7.542, -15.709], [4.357, 1.274, -15.672], [8.479, 4.302, -15.554], [3.547, 4.353, -14.688], [7.626, 1.482, -14.667], [1.852, 2.343, -14.542], [1.69, 8.682, -14.504], [3.444, 10.728, -14.427], [7.686, 7.402, -14.428], [5.957, 11.694, -14.475], [5.878, 5.509, -14.451], [0.857, 11.871, -13.556], [5.027, 8.668, -13.515], [5.169, 2.383, -13.413], [1.075, 5.321, -13.402], [7.606, 9.683, -13.261], [3.366, 0.512, -13.122], [3.352, 6.629, -13.21], [6.975, 4.345, -12.378], [2.791, 8.968, -12.242], [8.441, 2.051, -12.218], [2.457, 3.406, -12.169], [6.753, 0.01, -12.161], [6.397, 8.455, -11.457], [1.83, 12.454, -11.303], [5.751, 2.228, -10.583], [2.103, 6.166, -10.609], [6.437, 6.052, -10.279], [6.274, 10.681, -10.131], [2.13, 10.223, -9.972], [1.962, 2.184, -9.8], [4.177, 6.179, -8.84], [0.179, 6.201, -8.66], [7.934, 2.141, -8.703], [4.162, 2.091, -8.481], [8.307, 10.373, -8.5], [4.246, 10.415, -8.497], [-0.039, 0.057, -7.286], [8.284, 4.173, -7.278], [8.345, 8.245, -7.238], [4.127, -0.006, -7.15], [4.149, 4.245, -7.261], [4.226, 8.222, -7.328], [6.234, 0.004, -5.887], [6.222, 4.181, -5.909], [6.258, 8.276, -5.917], [2.02, 0.028, -5.901], [2.062, 4.15, -5.927], [2.144, 8.295, -5.938], [6.233, 10.389, -4.298], [6.233, 2.078, -4.298], [6.233, 6.233, -4.298], [2.078, 10.389, -4.298], [2.078, 2.078, -4.298], [2.078, 6.233, -4.298], [0.0, 10.389, -2.695], [0.0, 2.078, -2.695], [0.0, 6.233, -2.695], [4.156, 10.389, -2.695], [4.156, 2.078, -2.695], [4.156, 6.233, -2.695], [0.0, 0.0, -1.348], [8.311, 4.156, -1.348], [8.311, 8.311, -1.348], [4.156, 0.0, -1.348], [4.156, 4.156, -1.348], [4.156, 8.311, -1.348], [6.233, 0.0, 0.0], [6.233, 4.156, 0.0], [6.233, 8.311, 0.0], [2.078, 0.0, 0.0], [2.078, 4.156, 0.0], [2.078, 8.311, 0.0], [6.233, 10.389, 1.603], [6.233, 2.078, 1.603], [6.233, 6.233, 1.603], [2.078, 10.389, 1.603], [2.078, 2.078, 1.603], [2.078, 6.233, 1.603], [0.0, 10.389, 3.206], [0.0, 2.078, 3.206], [0.0, 6.233, 3.206], [4.156, 10.389, 3.206], [4.156, 2.078, 3.206], [4.156, 6.233, 3.206], [0.0, 0.0, 4.554], [8.311, 4.156, 4.554], [8.311, 8.311, 4.554], [4.156, 0.0, 4.554], [4.156, 4.156, 4.554], [4.156, 8.311, 4.554], [6.227, -0.057, 5.876], [6.24, 4.166, 5.95], [6.247, 8.331, 5.941], [2.074, 0.03, 5.884], [2.078, 4.153, 5.944], [2.07, 8.277, 5.909], [2.01, 10.399, 7.414], [6.241, 2.007, 7.437], [2.064, 2.068, 7.538], [6.321, 6.266, 7.548], [6.196, 10.404, 7.56], [2.063, 6.229, 7.556], [4.029, 10.308, 9.048], [8.253, 2.066, 9.069], [8.323, 10.46, 9.08], [4.198, 1.905, 9.093], [4.208, 6.274, 9.167], [0.064, 6.298, 9.372], [4.309, 4.084, 10.251], [8.316, 0.04, 10.472], [4.065, 12.266, 10.505], [8.143, 4.036, 10.545], [4.119, 8.349, 10.558], [8.218, 8.55, 10.616], [2.17, 3.718, 11.385], [1.916, 6.235, 11.626], [6.194, 12.226, 11.805], [6.101, 8.9, 11.859], [6.119, 3.667, 11.986], [2.06, 8.726, 11.99], [1.987, 0.153, 12.002], [3.971, 2.094, 12.212], [4.17, 6.403, 13.227], [0.107, 5.738, 13.478], [6.552, 1.482, 13.666], [0.159, 3.223, 13.748], [2.422, 10.649, 13.721], [4.273, 0.04, 13.733], [0.032, 9.593, 13.774], [2.484, 4.448, 13.767], [6.602, 7.504, 13.836], [5.912, 10.604, 14.345], [5.788, 4.505, 14.433], [1.712, 7.595, 14.547], [1.756, 1.264, 14.58], [4.136, 8.655, 14.73], [8.209, 11.944, 14.757], [4.089, 2.531, 14.873], [3.284, 5.657, 15.846], [7.252, 2.506, 15.953], [3.081, 11.738, 15.999], [7.404, 8.557, 16.056], [5.742, 0.249, 16.155], [1.59, 3.475, 16.219], [5.93, 6.405, 16.246], [1.631, 9.593, 16.246], [0.722, 0.303, 17.151], [4.933, 9.583, 17.145], [0.773, 6.43, 17.051], [4.895, 3.42, 17.25], [7.313, 10.758, 17.438], [3.182, 7.636, 17.482], [7.326, 4.461, 17.59], [3.171, 1.429, 17.412], [2.363, 4.428, 18.53], [6.51, 1.324, 18.468], [2.364, 10.68, 18.5], [6.53, 7.534, 18.542], [0.63, 2.427, 18.794], [4.802, 11.77, 18.78], [0.676, 8.575, 18.754], [4.749, 5.581, 18.766], [8.1, 11.745, 19.723], [3.96, 8.643, 19.755], [8.116, 5.521, 19.779], [3.942, 2.374, 19.753], [2.314, 0.274, 20.082], [6.476, 9.646, 20.067], [2.3, 6.515, 20.095], [6.48, 3.381, 20.106], [1.479, 9.611, 21.056], [5.612, 6.464, 21.079], [1.444, 3.36, 21.126], [5.62, 0.275, 21.129], [8.018, 7.608, 21.309], [3.859, 4.453, 21.334], [8.043, 1.32, 21.346], [3.9, 10.706, 21.352], [3.109, 1.312, 22.348], [7.25, 10.672, 22.341], [3.092, 7.567, 22.339], [7.247, 4.404, 22.378], [1.348, 11.792, 22.622], [5.527, 8.668, 22.657], [1.343, 5.591, 22.7], [5.48, 2.463, 22.734]]}, "structure_relaxed_in_r2scan": {"lattice_angstrom": [[8.311, 0.0, 0.0], [0.0, 12.467, 0.0], [-1.223, -4.094, 39.605]], "species": ["Ge", "Ge", "Ge", "Ge", "Ge", "Ge", "Ge", "Ge", "Ge", "Ge", "Ti", "Ti", "Ge", "Ge", "Ti", "Ti", "Ti", "Ti", "Ti", "Ti", "Ge", "Ge", "Ge", "As", "As", "Ti", "As", "As", "As", "As", "In", "In", "In", "In", "In", "In", "As", "As", "As", "As", "As", "As", "Al", "Al", "Al", "Al", "Al", "Al", "As", "As", "As", "As", "As", "As", "In", "In", "In", "In", "In", "In", "As", "As", "As", "As", "As", "As", "Al", "Al", "Al", "Al", "Al", "Al", "As", "As", "As", "As", "As", "As", "In", "In", "In", "In", "In", "In", "As", "As", "As", "As", "As", "As", "Al", "Al", "Al", "Al", "Al", "Al", "As", "As", "As", "As", "As", "As", "In", "In", "In", "In", "In", "In", "As", "As", "As", "As", "As", "As", "Al", "Al", "Al", "Al", "Al", "Al", "As", "Ti", "As", "As", "As", "As", "As", "Ti", "Ge", "Ge", "Ti", "Ge", "Ti", "Ge", "Ge", "Ti", "Ti", "Ti", "Ti", "Ti", "Ti", "Ge", "Ge", "Ge", "Ge", "Ge", "Ge", "Ge", "Ge", "Ge", "Ge", "Ge", "Ge", "Ge", "Ge", "Ge", "Ti", "Ti", "Ti", "Ti", "Ti", "Ti", "Ti", "Ti", "Ge", "Ge", "Ge", "Ge", "Ge", "Ge", "Ge", "Ge", "Ge", "Ge", "Ge", "Ge", "Ge", "Ge", "Ge", "Ge", "Ti", "Ti", "Ti", "Ti", "Ti", "Ti", "Ti", "Ti", "Ge", "Ge", "Ge", "Ge"], "cartesian_positions_angstrom": [[1.743, 0.277, -16.072], [5.902, 9.593, -16.029], [1.707, 6.477, -15.969], [5.956, 3.389, -15.959], [8.398, 10.674, -15.774], [4.222, 7.537, -15.726], [4.323, 1.283, -15.665], [8.455, 4.305, -15.566], [3.556, 4.358, -14.687], [7.604, 1.509, -14.667], [1.824, 2.34, -14.526], [1.674, 8.673, -14.499], [3.428, 10.74, -14.436], [7.659, 7.42, -14.464], [5.936, 11.68, -14.501], [5.877, 5.506, -14.453], [0.867, 11.851, -13.569], [5.065, 8.656, -13.5], [5.186, 2.346, -13.389], [1.084, 5.315, -13.397], [7.655, 9.671, -13.219], [3.357, 0.521, -13.088], [3.362, 6.626, -13.206], [6.974, 4.338, -12.362], [2.857, 8.994, -12.259], [8.473, 2.083, -12.223], [2.548, 3.387, -12.221], [6.748, 0.058, -12.215], [6.478, 8.461, -11.428], [1.808, 12.403, -11.292], [5.794, 2.206, -10.547], [2.023, 6.139, -10.631], [6.413, 6.038, -10.279], [6.266, 10.726, -10.185], [2.125, 10.185, -9.956], [2.022, 2.158, -9.855], [4.138, 6.192, -8.844], [0.144, 6.208, -8.627], [7.985, 2.14, -8.715], [4.17, 2.097, -8.461], [8.281, 10.37, -8.503], [4.26, 10.41, -8.499], [-0.02, 0.054, -7.302], [8.277, 4.174, -7.274], [8.321, 8.25, -7.233], [4.135, -0.013, -7.156], [4.141, 4.26, -7.263], [4.22, 8.219, -7.329], [6.248, 0.004, -5.884], [6.213, 4.174, -5.896], [6.243, 8.283, -5.895], [2.027, 0.024, -5.891], [2.055, 4.151, -5.911], [2.132, 8.302, -5.93], [6.233, 10.389, -4.298], [6.233, 2.078, -4.298], [6.233, 6.233, -4.298], [2.078, 10.389, -4.298], [2.078, 2.078, -4.298], [2.078, 6.233, -4.298], [0.0, 10.389, -2.695], [0.0, 2.078, -2.695], [0.0, 6.233, -2.695], [4.156, 10.389, -2.695], [4.156, 2.078, -2.695], [4.156, 6.233, -2.695], [0.0, 0.0, -1.348], [8.311, 4.156, -1.348], [8.311, 8.311, -1.348], [4.156, 0.0, -1.348], [4.156, 4.156, -1.348], [4.156, 8.311, -1.348], [6.233, 0.0, 0.0], [6.233, 4.156, 0.0], [6.233, 8.311, 0.0], [2.078, 0.0, 0.0], [2.078, 4.156, 0.0], [2.078, 8.311, 0.0], [6.233, 10.389, 1.603], [6.233, 2.078, 1.603], [6.233, 6.233, 1.603], [2.078, 10.389, 1.603], [2.078, 2.078, 1.603], [2.078, 6.233, 1.603], [0.0, 10.389, 3.206], [0.0, 2.078, 3.206], [0.0, 6.233, 3.206], [4.156, 10.389, 3.206], [4.156, 2.078, 3.206], [4.156, 6.233, 3.206], [0.0, 0.0, 4.554], [8.311, 4.156, 4.554], [8.311, 8.311, 4.554], [4.156, 0.0, 4.554], [4.156, 4.156, 4.554], [4.156, 8.311, 4.554], [6.227, -0.058, 5.872], [6.237, 4.167, 5.937], [6.245, 8.336, 5.923], [2.076, 0.021, 5.886], [2.076, 4.146, 5.943], [2.069, 8.277, 5.908], [2.04, 10.394, 7.44], [6.244, 2.008, 7.438], [2.064, 2.055, 7.551], [6.317, 6.275, 7.535], [6.184, 10.398, 7.568], [2.055, 6.223, 7.564], [4.049, 10.233, 9.089], [8.247, 2.072, 9.076], [8.322, 10.476, 9.069], [4.203, 1.892, 9.082], [4.207, 6.263, 9.142], [0.031, 6.303, 9.342], [4.315, 4.089, 10.247], [8.312, 0.05, 10.508], [4.085, 12.232, 10.486], [8.145, 4.064, 10.536], [4.13, 8.26, 10.67], [8.241, 8.547, 10.59], [2.17, 3.743, 11.352], [2.002, 6.262, 11.673], [6.175, 12.193, 11.848], [6.16, 8.896, 11.86], [6.116, 3.625, 11.969], [2.029, 8.772, 11.98], [2.029, 0.159, 11.967], [3.92, 2.104, 12.211], [4.163, 6.374, 13.184], [0.098, 5.737, 13.568], [6.519, 1.528, 13.63], [0.156, 3.21, 13.791], [2.401, 10.672, 13.713], [4.269, 0.06, 13.845], [0.018, 9.513, 13.84], [2.453, 4.476, 13.753], [6.569, 7.494, 13.872], [5.884, 10.559, 14.346], [5.751, 4.52, 14.441], [1.739, 7.587, 14.484], [1.738, 1.232, 14.57], [4.117, 8.65, 14.709], [8.181, 11.923, 14.703], [4.015, 2.593, 14.849], [3.224, 5.627, 15.884], [7.196, 2.513, 15.961], [3.019, 11.712, 16.044], [7.262, 8.594, 16.086], [5.707, 0.229, 16.166], [1.561, 3.442, 16.229], [5.82, 6.403, 16.264], [1.586, 9.538, 16.254], [0.667, 0.343, 17.088], [4.85, 9.641, 17.126], [0.697, 6.449, 17.033], [4.841, 3.441, 17.221], [7.294, 10.791, 17.413], [3.174, 7.64, 17.473], [7.301, 4.474, 17.574], [3.144, 1.428, 17.418], [2.374, 4.428, 18.518], [6.529, 1.329, 18.454], [2.379, 10.668, 18.495], [6.533, 7.532, 18.544], [0.65, 2.413, 18.811], [4.818, 11.772, 18.816], [0.686, 8.561, 18.771], [4.768, 5.568, 18.801], [8.146, 11.749, 19.713], [3.998, 8.649, 19.754], [8.168, 5.53, 19.762], [3.978, 2.387, 19.753], [2.329, 0.311, 20.046], [6.489, 9.691, 20.022], [2.322, 6.557, 20.074], [6.484, 3.412, 20.082], [1.52, 9.648, 21.033], [5.654, 6.504, 21.056], [1.483, 3.408, 21.074], [5.667, 0.303, 21.098], [8.041, 7.65, 21.299], [3.899, 4.497, 21.315], [8.082, 1.355, 21.334], [3.932, 10.74, 21.334], [3.189, 1.329, 22.321], [7.308, 10.706, 22.305], [3.172, 7.591, 22.324], [7.319, 4.432, 22.36], [1.424, 11.815, 22.624], [5.608, 8.697, 22.66], [1.475, 5.585, 22.701], [5.572, 2.487, 22.716]]}}, {"contact_face": "(001)", "contact_strains_percent": [-0.1, -4.5], "area_angstrom2": 103.6, "formula": "Al24As54Ge59In24Ti34", "electron_barrier_eV": 0.34, "hole_barrier_eV": 1.02, "interface_energy_J_per_m2": 0.99, "rough_electron_barriers_at_the_semiconductors_upper_and_lower_faces_from_the_field_in_its_middle_eV": [0.5, 0.19], "k_mesh": [4, 2, 1], "largest_force_eV_per_angstrom": 0.06, "relaxation_settled": true, "thickest_mixed_layer_angstrom": 0.0, "contact_atoms": 93, "contact_atoms_over_3.6_angstrom_from_the_semiconductors": 60, "structure_from_the_learned_potential": {"lattice_angstrom": [[-8.311, 0.0, 0.0], [-4.156, -12.467, 0.0], [0.168, -0.907, 39.495]], "species": ["Ge", "Ge", "Ge", "Ge", "Ge", "Ge", "Ge", "Ge", "Ti", "Ti", "Ge", "Ge", "Ti", "Ti", "Ti", "Ti", "Ti", "Ti", "Ti", "Ge", "Ge", "Ge", "Ge", "Ge", "Ge", "Ge", "Ge", "Ti", "Ge", "Ge", "Ti", "Ti", "As", "As", "As", "As", "As", "As", "In", "In", "In", "In", "In", "In", "As", "As", "As", "As", "As", "As", "Al", "Al", "Al", "Al", "Al", "Al", "As", "As", "As", "As", "As", "As", "In", "In", "In", "In", "In", "In", "As", "As", "As", "As", "As", "As", "Al", "Al", "Al", "Al", "Al", "Al", "As", "As", "As", "As", "As", "As", "In", "In", "In", "In", "In", "In", "As", "As", "As", "As", "As", "As", "Al", "Al", "Al", "Al", "Al", "Al", "As", "As", "As", "As", "As", "As", "In", "In", "In", "In", "In", "In", "As", "As", "As", "As", "As", "As", "Al", "Al", "Al", "Al", "Al", "Al", "As", "As", "As", "As", "As", "As", "Ti", "Ti", "Ge", "Ge", "Ti", "Ge", "Ti", "Ti", "Ge", "Ge", "Ge", "Ge", "Ge", "Ti", "Ti", "Ge", "Ti", "Ti", "Ge", "Ti", "Ti", "Ti", "Ge", "Ge", "Ge", "Ge", "Ge", "Ge", "Ge", "Ge", "Ge", "Ti", "Ti", "Ti", "Ti", "Ti", "Ge", "Ge", "Ge", "Ge", "Ge", "Ge", "Ge", "Ge", "Ge", "Ge", "Ge", "Ge", "Ge", "Ge", "Ge", "Ge", "Ge", "Ge", "Ge", "Ge", "Ti", "Ti", "Ti", "Ti", "Ti"], "cartesian_positions_angstrom": [[-7.633, -0.374, -16.482], [-3.445, -7.884, -16.492], [-8.967, -7.9, -16.485], [-4.842, -0.396, -16.494], [-7.612, -5.399, -16.482], [-8.988, -2.87, -16.475], [-3.484, -2.888, -16.451], [-4.804, -5.398, -16.451], [-2.087, -5.39, -16.525], [-6.205, -2.889, -16.529], [-7.633, -10.399, -16.431], [-4.803, -10.352, -16.421], [-2.095, -0.396, -16.452], [-10.376, -10.372, -16.493], [-6.196, -7.882, -16.458], [-6.269, -0.413, -14.28], [-10.334, -7.862, -14.281], [-2.048, -2.897, -14.279], [-6.243, -5.373, -14.283], [-7.495, -2.901, -14.308], [-9.102, -5.377, -14.314], [-4.719, -2.821, -14.197], [-3.572, -5.474, -14.189], [-8.953, -10.314, -14.199], [-3.478, -10.432, -14.185], [-0.737, -0.394, -14.209], [-7.553, -7.876, -14.218], [-6.224, -10.369, -14.221], [-4.685, -7.955, -14.099], [-3.607, -0.338, -14.097], [-8.332, -1.858, -12.163], [-8.276, -6.427, -12.166], [-6.636, -4.232, -11.982], [-1.671, -4.057, -11.985], [-2.1, -0.099, -11.984], [-6.198, -8.202, -11.99], [-6.492, -0.089, -11.783], [-10.113, -8.202, -11.786], [-6.228, -10.381, -10.373], [-2.223, -6.119, -10.234], [-6.079, -2.171, -10.227], [-10.384, -10.376, -10.277], [-2.103, -2.163, -10.099], [-6.204, -6.132, -10.1], [-8.222, -2.072, -8.627], [-8.395, -6.231, -8.629], [-8.28, -10.396, -8.691], [-4.176, -10.37, -8.692], [-4.138, -2.098, -8.534], [-4.165, -6.201, -8.541], [-8.333, -8.34, -7.296], [-8.307, -4.152, -7.279], [-4.174, -8.363, -7.252], [-4.152, -4.151, -7.158], [-4.13, 0.065, -7.25], [0.029, 0.039, -7.296], [-10.397, -8.319, -5.926], [-2.049, -4.156, -5.899], [-6.259, -8.308, -5.929], [-6.254, -4.155, -5.9], [-10.374, -12.458, -5.926], [-6.2, -12.468, -5.928], [-10.389, -10.389, -4.298], [-2.078, -6.233, -4.298], [-6.233, -10.389, -4.298], [-6.233, -6.233, -4.298], [-6.233, -2.078, -4.298], [-2.078, -2.078, -4.298], [-8.311, -10.389, -2.695], [-8.311, -6.233, -2.695], [-4.156, -10.389, -2.695], [-4.156, -6.233, -2.695], [-4.156, -2.078, -2.695], [-8.311, -2.078, -2.695], [-8.311, -8.311, -1.348], [-8.311, -4.156, -1.348], [-4.156, -8.311, -1.348], [-4.156, -4.156, -1.348], [-4.156, 0.0, -1.348], [0.0, 0.0, -1.348], [-10.389, -8.311, 0.0], [-2.078, -4.156, 0.0], [-6.233, -8.311, 0.0], [-6.233, -4.156, 0.0], [-10.389, -12.467, 0.0], [-6.233, -12.467, 0.0], [-10.389, -10.389, 1.603], [-2.078, -6.233, 1.603], [-6.233, -10.389, 1.603], [-6.233, -6.233, 1.603], [-6.233, -2.078, 1.603], [-2.078, -2.078, 1.603], [-8.311, -10.389, 3.206], [-8.311, -6.233, 3.206], [-4.156, -10.389, 3.206], [-4.156, -6.233, 3.206], [-4.156, -2.078, 3.206], [-8.311, -2.078, 3.206], [-8.311, -8.311, 4.554], [-8.311, -4.156, 4.554], [-4.156, -8.311, 4.554], [-4.156, -4.156, 4.554], [-4.156, 0.0, 4.554], [0.0, 0.0, 4.554], [-10.388, -8.364, 5.896], [-2.073, -4.141, 5.89], [-6.239, -8.33, 5.911], [-6.236, -4.155, 5.913], [-10.39, -12.472, 5.926], [-6.23, -12.44, 5.924], [-2.13, -6.251, 7.416], [-2.062, -2.065, 7.493], [-6.236, -6.244, 7.491], [-6.179, -2.085, 7.528], [-10.378, -10.412, 7.556], [-6.287, -10.375, 7.565], [-8.383, -6.41, 9.023], [-4.145, -6.184, 9.066], [-4.172, -10.291, 9.133], [-8.288, -2.099, 9.132], [-4.091, -2.066, 9.132], [-8.339, -10.467, 9.238], [-8.315, -4.359, 10.277], [-12.4, -12.368, 10.413], [-4.098, -4.135, 10.437], [-4.218, -8.182, 10.49], [-8.41, -8.388, 10.576], [-4.084, -0.093, 10.609], [-6.238, -4.17, 11.686], [-6.305, -8.097, 11.781], [-6.277, -0.159, 11.855], [-1.839, -0.231, 11.93], [-10.515, -7.977, 11.945], [-2.037, -4.136, 11.945], [-8.173, -2.382, 12.061], [-7.168, -6.082, 13.244], [-4.89, -11.325, 13.961], [-3.304, -9.037, 13.988], [-2.031, -6.204, 13.992], [-4.748, -6.201, 14.108], [-1.833, -1.636, 14.092], [-10.272, -11.329, 14.122], [-4.508, -1.251, 14.151], [-7.395, -1.218, 14.15], [-3.47, -3.802, 14.211], [-7.763, -10.671, 14.139], [-8.713, -4.039, 14.205], [-6.056, -3.648, 14.227], [-6.004, -8.761, 14.229], [-8.557, -8.044, 14.318], [-10.191, -8.78, 16.341], [-6.077, -11.247, 16.392], [-3.337, -6.317, 16.303], [-6.038, -1.292, 16.381], [-1.906, -3.817, 16.384], [-6.088, -6.322, 16.452], [-8.756, -6.182, 16.28], [-0.487, -1.335, 16.358], [-3.225, -1.255, 16.34], [-11.695, -11.292, 16.333], [-8.852, -11.321, 16.36], [-4.605, -8.762, 16.404], [-7.438, -3.774, 16.415], [-4.697, -3.842, 16.455], [-7.411, -8.795, 16.474], [-8.146, -2.544, 18.614], [-3.971, -0.053, 18.576], [-3.974, -10.04, 18.608], [-8.128, -7.511, 18.603], [-3.974, -5.068, 18.598], [-9.524, -10.037, 18.567], [-5.346, -7.572, 18.605], [-9.541, -5.083, 18.586], [-5.372, -2.534, 18.6], [-1.214, -0.098, 18.579], [-6.747, -0.003, 18.566], [-6.726, -10.054, 18.624], [-2.552, -7.498, 18.562], [-6.756, -5.036, 18.618], [-2.592, -2.538, 18.578], [-6.756, -2.519, 20.816], [-2.575, -0.042, 20.82], [-10.887, -10.012, 20.807], [-6.727, -7.541, 20.821], [-2.581, -5.017, 20.802], [-5.366, -0.07, 20.8], [-5.366, -10.064, 20.842], [-9.513, -7.568, 20.808], [-5.36, -5.068, 20.807], [-1.236, -2.564, 20.825], [-8.128, -10.048, 20.814], [-3.963, -7.535, 20.801], [-8.138, -5.04, 20.832], [-3.982, -2.554, 20.801], [-8.137, -0.044, 20.811]]}, "structure_relaxed_in_r2scan": {"lattice_angstrom": [[-8.311, 0.0, 0.0], [-4.156, -12.467, 0.0], [0.181, -0.863, 39.587]], "species": ["Ge", "Ge", "Ge", "Ge", "Ge", "Ge", "Ge", "Ge", "Ti", "Ti", "Ge", "Ge", "Ti", "Ti", "Ti", "Ti", "Ti", "Ti", "Ti", "Ge", "Ge", "Ge", "Ge", "Ge", "Ge", "Ge", "Ge", "Ti", "Ge", "Ge", "Ti", "Ti", "As", "As", "As", "As", "As", "As", "In", "In", "In", "In", "In", "In", "As", "As", "As", "As", "As", "As", "Al", "Al", "Al", "Al", "Al", "Al", "As", "As", "As", "As", "As", "As", "In", "In", "In", "In", "In", "In", "As", "As", "As", "As", "As", "As", "Al", "Al", "Al", "Al", "Al", "Al", "As", "As", "As", "As", "As", "As", "In", "In", "In", "In", "In", "In", "As", "As", "As", "As", "As", "As", "Al", "Al", "Al", "Al", "Al", "Al", "As", "As", "As", "As", "As", "As", "In", "In", "In", "In", "In", "In", "As", "As", "As", "As", "As", "As", "Al", "Al", "Al", "Al", "Al", "Al", "As", "As", "As", "As", "As", "As", "Ti", "Ti", "Ge", "Ge", "Ti", "Ge", "Ti", "Ti", "Ge", "Ge", "Ge", "Ge", "Ge", "Ti", "Ti", "Ge", "Ti", "Ti", "Ge", "Ti", "Ti", "Ti", "Ge", "Ge", "Ge", "Ge", "Ge", "Ge", "Ge", "Ge", "Ge", "Ti", "Ti", "Ti", "Ti", "Ti", "Ge", "Ge", "Ge", "Ge", "Ge", "Ge", "Ge", "Ge", "Ge", "Ge", "Ge", "Ge", "Ge", "Ge", "Ge", "Ge", "Ge", "Ge", "Ge", "Ge", "Ti", "Ti", "Ti", "Ti", "Ti"], "cartesian_positions_angstrom": [[-7.653, -0.371, -16.51], [-3.466, -7.859, -16.512], [-8.962, -7.909, -16.512], [-4.838, -0.421, -16.52], [-7.605, -5.393, -16.527], [-9.014, -2.892, -16.518], [-3.507, -2.886, -16.512], [-4.799, -5.395, -16.509], [-2.098, -5.381, -16.527], [-6.209, -2.904, -16.53], [-7.636, -10.412, -16.456], [-4.826, -10.341, -16.448], [-2.115, -0.396, -16.444], [-10.386, -10.377, -16.5], [-6.194, -7.883, -16.45], [-6.295, -0.42, -14.28], [-10.323, -7.871, -14.282], [-2.058, -2.96, -14.299], [-6.252, -5.326, -14.302], [-7.544, -2.898, -14.321], [-9.073, -5.393, -14.324], [-4.711, -2.849, -14.249], [-3.593, -5.434, -14.243], [-8.947, -10.307, -14.235], [-3.514, -10.443, -14.229], [-0.749, -0.434, -14.239], [-7.563, -7.854, -14.244], [-6.23, -10.373, -14.186], [-4.682, -7.936, -14.101], [-3.632, -0.332, -14.099], [-8.362, -1.821, -12.211], [-8.261, -6.471, -12.208], [-6.545, -4.253, -11.957], [-1.76, -4.054, -11.96], [-2.124, -0.079, -11.951], [-6.192, -8.228, -11.952], [-6.481, -0.079, -11.786], [-10.135, -8.226, -11.79], [-6.232, -10.384, -10.347], [-2.227, -6.122, -10.25], [-6.085, -2.187, -10.25], [-10.388, -10.385, -10.266], [-2.111, -2.145, -10.102], [-6.196, -6.169, -10.102], [-8.226, -2.074, -8.629], [-8.395, -6.236, -8.631], [-8.292, -10.398, -8.668], [-4.173, -10.38, -8.668], [-4.15, -2.099, -8.53], [-4.159, -6.212, -8.529], [-8.336, -8.331, -7.295], [-8.31, -4.156, -7.285], [-4.17, -8.362, -7.25], [-4.154, -4.155, -7.169], [-4.14, 0.05, -7.25], [0.027, 0.021, -7.295], [-10.398, -8.318, -5.909], [-2.053, -4.157, -5.891], [-6.258, -8.308, -5.918], [-6.256, -4.154, -5.891], [-10.379, -12.46, -5.909], [-6.207, -12.47, -5.918], [-10.389, -10.389, -4.298], [-2.078, -6.233, -4.298], [-6.233, -10.389, -4.298], [-6.233, -6.233, -4.298], [-6.233, -2.078, -4.298], [-2.078, -2.078, -4.298], [-8.311, -10.389, -2.695], [-8.311, -6.233, -2.695], [-4.156, -10.389, -2.695], [-4.156, -6.233, -2.695], [-4.156, -2.078, -2.695], [-8.311, -2.078, -2.695], [-8.311, -8.311, -1.348], [-8.311, -4.156, -1.348], [-4.156, -8.311, -1.348], [-4.156, -4.156, -1.348], [-4.156, 0.0, -1.348], [0.0, 0.0, -1.348], [-10.389, -8.311, 0.0], [-2.078, -4.156, 0.0], [-6.233, -8.311, 0.0], [-6.233, -4.156, 0.0], [-10.389, -12.467, 0.0], [-6.233, -12.467, 0.0], [-10.389, -10.389, 1.603], [-2.078, -6.233, 1.603], [-6.233, -10.389, 1.603], [-6.233, -6.233, 1.603], [-6.233, -2.078, 1.603], [-2.078, -2.078, 1.603], [-8.311, -10.389, 3.206], [-8.311, -6.233, 3.206], [-4.156, -10.389, 3.206], [-4.156, -6.233, 3.206], [-4.156, -2.078, 3.206], [-8.311, -2.078, 3.206], [-8.311, -8.311, 4.554], [-8.311, -4.156, 4.554], [-4.156, -8.311, 4.554], [-4.156, -4.156, 4.554], [-4.156, 0.0, 4.554], [0.0, 0.0, 4.554], [-10.391, -8.362, 5.891], [-2.074, -4.135, 5.89], [-6.237, -8.34, 5.898], [-6.237, -4.149, 5.9], [-10.391, -12.474, 5.925], [-6.232, -12.444, 5.918], [-2.132, -6.25, 7.422], [-2.057, -2.063, 7.509], [-6.245, -6.248, 7.469], [-6.193, -2.091, 7.538], [-10.371, -10.41, 7.563], [-6.272, -10.382, 7.567], [-8.375, -6.422, 8.993], [-4.169, -6.199, 9.044], [-4.164, -10.273, 9.133], [-8.292, -2.08, 9.134], [-4.105, -2.094, 9.119], [-8.323, -10.478, 9.225], [-8.34, -4.366, 10.241], [-12.393, -12.339, 10.431], [-4.109, -4.167, 10.44], [-4.225, -8.173, 10.512], [-8.404, -8.388, 10.569], [-4.072, -0.118, 10.591], [-6.297, -4.163, 11.662], [-6.316, -8.091, 11.798], [-6.24, -0.083, 11.859], [-1.863, -0.278, 11.888], [-10.5, -7.964, 11.899], [-2.001, -4.247, 11.869], [-8.239, -2.343, 12.086], [-7.197, -6.073, 13.276], [-4.748, -11.285, 14.109], [-3.152, -8.838, 14.082], [-2.012, -6.182, 13.991], [-4.779, -6.189, 14.199], [-1.839, -1.437, 14.163], [-10.282, -11.285, 14.129], [-4.49, -1.064, 14.235], [-7.408, -1.262, 14.172], [-3.372, -3.791, 14.18], [-7.65, -10.877, 14.212], [-8.742, -3.929, 14.188], [-6.035, -3.622, 14.17], [-5.999, -8.721, 14.244], [-8.558, -8.055, 14.361], [-10.175, -8.716, 16.392], [-6.06, -11.217, 16.42], [-3.313, -6.267, 16.344], [-6.033, -1.224, 16.389], [-1.895, -3.749, 16.383], [-6.084, -6.285, 16.47], [-8.74, -6.168, 16.284], [-0.49, -1.272, 16.425], [-3.262, -1.24, 16.432], [-11.65, -11.235, 16.409], [-8.854, -11.225, 16.43], [-4.588, -8.746, 16.432], [-7.443, -3.745, 16.409], [-4.669, -3.772, 16.44], [-7.403, -8.735, 16.508], [-8.136, -2.513, 18.652], [-3.974, -0.003, 18.646], [-3.964, -9.99, 18.666], [-8.122, -7.464, 18.643], [-3.973, -5.016, 18.622], [-9.529, -9.978, 18.642], [-5.338, -7.519, 18.639], [-9.536, -5.041, 18.608], [-5.384, -2.506, 18.618], [-1.211, -0.038, 18.648], [-6.741, 0.019, 18.634], [-6.72, -10.002, 18.672], [-2.548, -7.468, 18.618], [-6.742, -4.984, 18.649], [-2.574, -2.517, 18.63], [-6.749, -2.489, 20.873], [-2.576, -0.012, 20.891], [-10.892, -9.977, 20.888], [-6.722, -7.506, 20.875], [-2.574, -4.992, 20.842], [-5.366, -0.04, 20.876], [-5.37, -10.003, 20.907], [-9.509, -7.522, 20.861], [-5.365, -5.02, 20.848], [-1.227, -2.508, 20.887], [-8.121, -10.014, 20.873], [-3.959, -7.501, 20.85], [-8.134, -4.999, 20.87], [-3.982, -2.514, 20.836], [-8.137, 0.001, 20.88]]}}, {"contact_face": "(001)", "contact_strains_percent": [-1.0, -3.6], "area_angstrom2": 103.6, "formula": "Al24As54Ge55In24Ti32", "electron_barrier_eV": 0.37, "hole_barrier_eV": 0.99, "interface_energy_J_per_m2": 1.17, "rough_electron_barriers_at_the_semiconductors_upper_and_lower_faces_from_the_field_in_its_middle_eV": [0.46, 0.28], "k_mesh": [4, 2, 1], "largest_force_eV_per_angstrom": 0.074, "relaxation_settled": true, "thickest_mixed_layer_angstrom": 0.3, "contact_atoms": 87, "contact_atoms_over_3.6_angstrom_from_the_semiconductors": 60, "structure_from_the_learned_potential": {"lattice_angstrom": [[-8.311, 0.0, 0.0], [-4.156, -12.467, 0.0], [-2.539, -2.264, 38.683]], "species": ["Ge", "Ge", "Ge", "Ge", "Ge", "Ge", "Ge", "Ge", "Ti", "Ge", "Ti", "Ge", "Ti", "Ti", "Ti", "Ge", "Ti", "Ge", "Ge", "Ti", "Ge", "Ti", "Ge", "Ti", "Ti", "Ge", "Ge", "Ge", "As", "As", "As", "Ti", "As", "As", "As", "In", "In", "In", "In", "In", "In", "As", "As", "As", "As", "As", "As", "Al", "Al", "Al", "Al", "Al", "Al", "As", "As", "As", "As", "As", "As", "In", "In", "In", "In", "In", "In", "As", "As", "As", "As", "As", "As", "Al", "Al", "Al", "Al", "Al", "Al", "As", "As", "As", "As", "As", "As", "In", "In", "In", "In", "In", "In", "As", "As", "As", "As", "As", "As", "Al", "Al", "Al", "Al", "Al", "Al", "As", "As", "As", "As", "As", "As", "In", "In", "In", "In", "In", "In", "As", "As", "As", "As", "As", "As", "Al", "Al", "Al", "Al", "Al", "Al", "As", "As", "As", "As", "As", "As", "Ge", "Ge", "Ge", "Ti", "Ti", "Ti", "Ti", "Ge", "Ge", "Ge", "Ge", "Ti", "Ti", "Ti", "Ti", "Ge", "Ti", "Ge", "Ge", "Ge", "Ti", "Ge", "Ge", "Ge", "Ti", "Ge", "Ge", "Ge", "Ge", "Ge", "Ge", "Ge", "Ge", "Ge", "Ge", "Ge", "Ge", "Ge", "Ti", "Ti", "Ti", "Ti", "Ti", "Ge", "Ge", "Ge", "Ge", "Ge", "Ti", "Ti", "Ti", "Ti", "Ti", "Ge", "Ge", "Ge", "Ge", "Ge"], "cartesian_positions_angstrom": [[-11.607, -10.017, -16.13], [-7.438, -2.498, -16.106], [-4.618, -2.675, -16.088], [-8.815, -5.058, -15.983], [-4.678, -7.633, -16.065], [-7.44, -7.762, -15.945], [-3.314, -5.144, -16.024], [-8.798, -10.156, -16.023], [-6.075, -10.079, -16.124], [-3.307, -0.258, -15.944], [-1.89, -2.601, -16.062], [-0.602, -0.04, -15.953], [-10.187, -7.652, -16.048], [-6.099, -5.029, -16.067], [-6.089, -0.11, -16.035], [-5.356, -6.312, -14.01], [-8.05, -6.348, -13.884], [-2.428, -6.372, -13.91], [-10.94, -11.057, -13.91], [-7.979, -1.161, -13.835], [-5.11, -1.517, -13.856], [-3.931, -8.712, -13.82], [-5.242, -11.04, -13.836], [-8.289, -11.54, -13.769], [-4.059, -3.975, -13.778], [-6.867, -3.641, -13.796], [-9.413, -3.561, -13.742], [-9.183, -8.924, -13.617], [-6.24, -8.163, -12.292], [-2.181, -0.04, -12.212], [-6.205, -0.082, -11.898], [-3.978, -6.221, -11.895], [-2.372, -4.01, -11.715], [-5.852, -4.265, -11.663], [-10.782, -8.45, -11.672], [-6.324, -10.351, -10.506], [-6.268, -6.506, -10.182], [-6.106, -2.105, -10.164], [-2.076, -1.897, -10.192], [-10.143, -6.26, -10.146], [-10.521, -10.558, -10.095], [-4.079, -6.247, -8.67], [-8.306, -10.403, -8.69], [-4.358, -10.41, -8.649], [-8.265, -2.032, -8.657], [-4.095, -2.003, -8.526], [-8.202, -6.251, -8.5], [-8.318, -8.404, -7.232], [-8.276, -4.072, -7.24], [-4.165, -8.345, -7.297], [-4.119, -4.144, -7.283], [-4.163, 0.071, -7.218], [-0.042, 0.024, -7.252], [-10.407, -8.321, -5.926], [-2.052, -4.166, -5.925], [-6.228, -8.309, -5.919], [-6.194, -4.152, -5.925], [-10.418, -12.45, -5.916], [-6.247, -12.466, -5.886], [-10.389, -10.389, -4.298], [-2.078, -6.233, -4.298], [-6.233, -10.389, -4.298], [-6.233, -6.233, -4.298], [-6.233, -2.078, -4.298], [-2.078, -2.078, -4.298], [-8.311, -10.389, -2.695], [-8.311, -6.233, -2.695], [-4.156, -10.389, -2.695], [-4.156, -6.233, -2.695], [-4.156, -2.078, -2.695], [-8.311, -2.078, -2.695], [-8.311, -8.311, -1.348], [-8.311, -4.156, -1.348], [-4.156, -8.311, -1.348], [-4.156, -4.156, -1.348], [-4.156, 0.0, -1.348], [0.0, 0.0, -1.348], [-10.389, -8.311, 0.0], [-2.078, -4.156, 0.0], [-6.233, -8.311, 0.0], [-6.233, -4.156, 0.0], [-10.389, -12.467, 0.0], [-6.233, -12.467, 0.0], [-10.389, -10.389, 1.603], [-2.078, -6.233, 1.603], [-6.233, -10.389, 1.603], [-6.233, -6.233, 1.603], [-6.233, -2.078, 1.603], [-2.078, -2.078, 1.603], [-8.311, -10.389, 3.206], [-8.311, -6.233, 3.206], [-4.156, -10.389, 3.206], [-4.156, -6.233, 3.206], [-4.156, -2.078, 3.206], [-8.311, -2.078, 3.206], [-8.311, -8.311, 4.554], [-8.311, -4.156, 4.554], [-4.156, -8.311, 4.554], [-4.156, -4.156, 4.554], [-4.156, 0.0, 4.554], [0.0, 0.0, 4.554], [-10.391, -8.355, 5.936], [-2.08, -4.168, 5.902], [-6.233, -8.31, 5.91], [-6.232, -4.168, 5.906], [-10.392, -12.428, 5.922], [-6.233, -12.475, 5.888], [-6.268, -2.067, 7.462], [-6.229, -10.405, 7.474], [-2.083, -2.08, 7.48], [-2.101, -6.252, 7.49], [-6.218, -6.237, 7.519], [-10.386, -10.4, 7.613], [-4.181, -2.051, 9.052], [-8.328, -6.233, 9.091], [-8.324, -2.104, 9.087], [-4.145, -6.206, 9.145], [-4.228, -10.404, 9.166], [-8.224, -10.407, 9.189], [-8.23, -8.272, 10.46], [-4.174, -4.072, 10.433], [-8.383, -4.179, 10.454], [-0.096, -0.06, 10.46], [-4.116, -0.06, 10.481], [-4.168, -8.281, 10.484], [-10.332, -8.857, 11.671], [-6.278, -4.018, 11.786], [-10.406, -12.366, 11.784], [-2.148, -4.133, 11.853], [-6.244, -8.102, 11.952], [-2.074, -0.612, 11.931], [-6.709, -1.901, 13.194], [-5.921, -6.006, 13.294], [-3.195, -7.909, 13.596], [-10.732, -10.545, 13.657], [-4.419, -0.278, 13.664], [-1.03, -2.413, 13.697], [-8.747, -7.637, 13.747], [-4.91, -11.971, 13.77], [-8.026, -10.226, 13.776], [-3.808, -2.808, 13.861], [-8.535, -5.013, 13.721], [-3.08, -5.327, 13.985], [-5.451, -9.439, 14.075], [-6.547, -1.183, 15.858], [-6.56, -6.11, 15.936], [-9.352, -11.18, 15.864], [-10.607, -8.634, 16.013], [-7.906, -3.624, 15.855], [-7.771, -8.674, 15.912], [-5.216, -3.73, 15.937], [-6.558, -11.154, 16.056], [-9.403, -6.124, 15.931], [-3.804, -10.96, 15.972], [-1.021, -1.078, 15.941], [-2.345, -3.649, 16.119], [-3.737, -1.196, 15.988], [-3.802, -6.115, 16.266], [-5.089, -8.441, 16.252], [-3.038, -4.843, 18.32], [-7.242, -7.367, 18.183], [-11.336, -9.867, 18.223], [-7.254, -12.384, 18.219], [-7.209, -2.377, 18.136], [-5.876, -4.904, 18.218], [-9.972, -7.398, 18.246], [-5.862, -9.863, 18.257], [-10.011, -12.418, 18.134], [-1.66, -2.348, 18.22], [-8.616, -4.867, 18.174], [-4.434, -7.364, 18.387], [-8.609, -9.872, 18.157], [-4.453, -12.345, 18.16], [-4.457, -2.411, 18.208], [-7.938, -6.123, 20.385], [-3.726, -8.637, 20.503], [-7.936, -11.125, 20.37], [-7.911, -1.142, 20.407], [-3.767, -3.594, 20.465], [-2.36, -6.134, 20.447], [-6.533, -8.602, 20.425], [-10.67, -11.147, 20.398], [-2.399, -1.135, 20.418], [-6.533, -3.614, 20.392], [-5.139, -6.095, 20.482], [-9.303, -8.678, 20.484], [-5.1, -11.102, 20.39], [-5.19, -1.19, 20.456], [-9.27, -3.58, 20.397]]}, "structure_relaxed_in_r2scan": {"lattice_angstrom": [[-8.311, 0.0, 0.0], [-4.156, -12.467, 0.0], [-2.235, -2.362, 38.801]], "species": ["Ge", "Ge", "Ge", "Ge", "Ge", "Ge", "Ge", "Ge", "Ti", "Ge", "Ti", "Ge", "Ti", "Ti", "Ti", "Ge", "Ti", "Ge", "Ge", "Ti", "Ge", "Ti", "Ge", "Ti", "Ti", "Ge", "Ge", "Ge", "As", "As", "As", "Ti", "As", "As", "As", "In", "In", "In", "In", "In", "In", "As", "As", "As", "As", "As", "As", "Al", "Al", "Al", "Al", "Al", "Al", "As", "As", "As", "As", "As", "As", "In", "In", "In", "In", "In", "In", "As", "As", "As", "As", "As", "As", "Al", "Al", "Al", "Al", "Al", "Al", "As", "As", "As", "As", "As", "As", "In", "In", "In", "In", "In", "In", "As", "As", "As", "As", "As", "As", "Al", "Al", "Al", "Al", "Al", "Al", "As", "As", "As", "As", "As", "As", "In", "In", "In", "In", "In", "In", "As", "As", "As", "As", "As", "As", "Al", "Al", "Al", "Al", "Al", "Al", "As", "As", "As", "As", "As", "As", "Ge", "Ge", "Ge", "Ti", "Ti", "Ti", "Ti", "Ge", "Ge", "Ge", "Ge", "Ti", "Ti", "Ti", "Ti", "Ge", "Ti", "Ge", "Ge", "Ge", "Ti", "Ge", "Ge", "Ge", "Ti", "Ge", "Ge", "Ge", "Ge", "Ge", "Ge", "Ge", "Ge", "Ge", "Ge", "Ge", "Ge", "Ge", "Ti", "Ti", "Ti", "Ti", "Ti", "Ge", "Ge", "Ge", "Ge", "Ge", "Ti", "Ti", "Ti", "Ti", "Ti", "Ge", "Ge", "Ge", "Ge", "Ge"], "cartesian_positions_angstrom": [[-11.674, -10.115, -16.132], [-7.49, -2.636, -16.075], [-4.69, -2.729, -16.098], [-8.85, -5.148, -15.999], [-4.738, -7.706, -16.064], [-7.486, -7.837, -16.042], [-3.328, -5.213, -16.048], [-8.864, -10.205, -16.039], [-6.139, -10.161, -16.164], [-3.376, -0.325, -16.01], [-1.948, -2.686, -16.083], [-0.661, -0.145, -15.958], [-10.251, -7.736, -16.095], [-6.13, -5.12, -16.074], [-6.159, -0.172, -16.046], [-5.318, -6.275, -14.008], [-8.062, -6.544, -13.95], [-2.481, -6.48, -13.944], [-10.997, -11.12, -13.91], [-7.938, -1.223, -13.898], [-5.2, -1.593, -13.9], [-3.978, -8.767, -13.812], [-5.352, -11.106, -13.868], [-8.333, -11.621, -13.815], [-3.968, -3.958, -13.826], [-6.891, -3.817, -13.762], [-9.451, -3.484, -13.75], [-9.268, -9.0, -13.66], [-6.245, -8.091, -12.219], [-2.321, 0.066, -12.11], [-6.207, -0.085, -11.863], [-4.0, -6.279, -11.893], [-2.265, -4.157, -11.708], [-5.704, -4.2, -11.656], [-10.824, -8.478, -11.659], [-6.379, -10.254, -10.498], [-6.298, -6.363, -10.175], [-6.097, -2.08, -10.15], [-2.062, -1.957, -10.295], [-10.137, -6.351, -10.116], [-10.546, -10.578, -10.093], [-4.088, -6.255, -8.661], [-8.338, -10.404, -8.664], [-4.389, -10.405, -8.645], [-8.284, -2.036, -8.672], [-4.05, -2.014, -8.547], [-8.211, -6.255, -8.465], [-8.317, -8.413, -7.213], [-8.284, -4.065, -7.246], [-4.165, -8.348, -7.298], [-4.108, -4.149, -7.296], [-4.16, 0.048, -7.224], [-0.048, 0.019, -7.269], [-10.413, -8.319, -5.908], [-2.053, -4.161, -5.909], [-6.224, -8.311, -5.9], [-6.191, -4.148, -5.923], [-10.422, -12.455, -5.912], [-6.246, -12.468, -5.877], [-10.389, -10.389, -4.298], [-2.078, -6.233, -4.298], [-6.233, -10.389, -4.298], [-6.233, -6.233, -4.298], [-6.233, -2.078, -4.298], [-2.078, -2.078, -4.298], [-8.311, -10.389, -2.695], [-8.311, -6.233, -2.695], [-4.156, -10.389, -2.695], [-4.156, -6.233, -2.695], [-4.156, -2.078, -2.695], [-8.311, -2.078, -2.695], [-8.311, -8.311, -1.348], [-8.311, -4.156, -1.348], [-4.156, -8.311, -1.348], [-4.156, -4.156, -1.348], [-4.156, 0.0, -1.348], [0.0, 0.0, -1.348], [-10.389, -8.311, 0.0], [-2.078, -4.156, 0.0], [-6.233, -8.311, 0.0], [-6.233, -4.156, 0.0], [-10.389, -12.467, 0.0], [-6.233, -12.467, 0.0], [-10.389, -10.389, 1.603], [-2.078, -6.233, 1.603], [-6.233, -10.389, 1.603], [-6.233, -6.233, 1.603], [-6.233, -2.078, 1.603], [-2.078, -2.078, 1.603], [-8.311, -10.389, 3.206], [-8.311, -6.233, 3.206], [-4.156, -10.389, 3.206], [-4.156, -6.233, 3.206], [-4.156, -2.078, 3.206], [-8.311, -2.078, 3.206], [-8.311, -8.311, 4.554], [-8.311, -4.156, 4.554], [-4.156, -8.311, 4.554], [-4.156, -4.156, 4.554], [-4.156, 0.0, 4.554], [0.0, 0.0, 4.554], [-10.385, -8.307, 5.911], [-2.073, -4.105, 5.889], [-6.236, -8.295, 5.908], [-6.234, -4.168, 5.905], [-10.389, -12.457, 5.898], [-6.235, -12.488, 5.916], [-6.222, -2.075, 7.482], [-6.256, -10.389, 7.484], [-2.081, -2.078, 7.569], [-2.019, -6.181, 7.457], [-6.22, -6.23, 7.54], [-10.426, -10.392, 7.52], [-4.193, -2.094, 9.153], [-8.312, -6.18, 9.134], [-8.264, -2.077, 9.127], [-4.074, -6.201, 9.051], [-4.207, -10.374, 9.11], [-8.33, -10.376, 9.098], [-8.304, -8.278, 10.44], [-4.16, -4.212, 10.485], [-8.264, -4.125, 10.538], [-0.062, 0.008, 10.456], [-4.231, 0.023, 10.451], [-4.047, -8.249, 10.414], [-10.352, -8.618, 11.828], [-6.122, -4.125, 12.025], [-10.469, -12.279, 11.837], [-2.069, -3.809, 11.78], [-6.181, -8.15, 11.612], [-2.173, -0.231, 11.825], [-7.599, -1.037, 13.726], [-6.684, -6.213, 13.331], [-3.381, -7.889, 13.911], [-10.746, -10.534, 13.727], [-4.282, -0.069, 13.71], [-2.056, -2.018, 13.692], [-9.0, -7.437, 14.032], [-5.164, -11.435, 13.704], [-8.218, -9.964, 13.738], [-4.819, -2.576, 13.734], [-9.647, -4.804, 13.917], [-4.012, -5.197, 13.963], [-5.921, -8.87, 13.988], [-6.239, -1.367, 16.003], [-6.286, -6.348, 16.029], [-9.15, -11.302, 15.95], [-10.381, -8.831, 16.146], [-7.648, -3.831, 16.017], [-7.675, -8.749, 16.021], [-4.992, -3.852, 15.942], [-6.406, -11.193, 16.05], [-9.016, -6.254, 16.233], [-3.587, -11.318, 16.029], [-0.703, -1.427, 16.021], [-2.202, -3.794, 16.136], [-3.472, -1.347, 15.903], [-3.517, -6.319, 16.17], [-4.893, -8.718, 16.24], [-2.828, -5.03, 18.352], [-6.955, -7.565, 18.29], [-11.155, -10.087, 18.298], [-7.005, -12.575, 18.205], [-7.01, -2.598, 18.253], [-5.62, -5.068, 18.263], [-9.754, -7.577, 18.372], [-5.642, -10.047, 18.306], [-9.763, -12.567, 18.235], [-1.434, -2.525, 18.29], [-8.375, -5.024, 18.362], [-4.183, -7.548, 18.373], [-8.393, -10.061, 18.238], [-4.224, -12.536, 18.238], [-4.219, -2.564, 18.206], [-7.669, -6.315, 20.5], [-3.5, -8.796, 20.554], [-7.686, -11.314, 20.434], [-7.672, -1.32, 20.514], [-3.521, -3.764, 20.513], [-2.12, -6.294, 20.529], [-6.28, -8.793, 20.531], [-10.439, -11.325, 20.474], [-2.179, -1.307, 20.514], [-6.288, -3.822, 20.483], [-4.904, -6.279, 20.518], [-9.063, -8.859, 20.57], [-4.896, -11.302, 20.479], [-4.964, -1.378, 20.516], [-9.067, -3.77, 20.547]]}}, {"contact_face": "(010)", "contact_strains_percent": [-1.2, -4.8], "area_angstrom2": 103.6, "formula": "Al24As54Ge60In24Ti37", "electron_barrier_eV": 0.5, "hole_barrier_eV": 0.86, "interface_energy_J_per_m2": 1.05, "rough_electron_barriers_at_the_semiconductors_upper_and_lower_faces_from_the_field_in_its_middle_eV": [0.74, 0.27], "k_mesh": [4, 2, 1], "largest_force_eV_per_angstrom": 0.111, "relaxation_settled": true, "thickest_mixed_layer_angstrom": 1.2, "contact_atoms": 97, "contact_atoms_over_3.6_angstrom_from_the_semiconductors": 64, "structure_from_the_learned_potential": {"lattice_angstrom": [[-8.311, 0.0, 0.0], [-4.156, -12.467, 0.0], [-0.076, 6.157, 39.806]], "species": ["Ge", "Ge", "Ge", "Ge", "Ge", "Ti", "Ti", "Ti", "Ti", "Ti", "Ge", "Ge", "Ge", "Ge", "Ge", "Ge", "Ge", "Ge", "Ge", "Ti", "Ti", "Ti", "Ti", "Ti", "Ge", "As", "As", "As", "As", "As", "As", "Ti", "In", "In", "Ti", "In", "In", "In", "In", "As", "As", "As", "As", "As", "As", "Al", "Al", "Al", "Al", "Al", "Al", "As", "As", "As", "As", "As", "As", "In", "In", "In", "In", "In", "In", "As", "As", "As", "As", "As", "As", "Al", "Al", "Al", "Al", "Al", "Al", "As", "As", "As", "As", "As", "As", "In", "In", "In", "In", "In", "In", "As", "As", "As", "As", "As", "As", "Al", "Al", "Al", "Al", "Al", "Al", "As", "As", "As", "As", "As", "As", "In", "In", "In", "In", "In", "In", "As", "As", "As", "As", "As", "As", "Al", "Al", "Al", "Al", "Al", "Al", "As", "As", "As", "As", "As", "As", "Ge", "Ti", "Ti", "Ti", "Ti", "Ti", "Ge", "Ge", "Ge", "Ge", "Ge", "Ge", "Ge", "Ge", "Ge", "Ti", "Ge", "Ti", "Ti", "Ti", "Ti", "Ge", "Ge", "Ge", "Ge", "Ge", "Ge", "Ge", "Ge", "Ge", "Ti", "Ti", "Ti", "Ti", "Ti", "Ge", "Ge", "Ge", "Ge", "Ge", "Ge", "Ge", "Ge", "Ge", "Ge", "Ti", "Ti", "Ti", "Ti", "Ti", "Ge", "Ge", "Ge", "Ge", "Ge", "Ge", "Ge", "Ge", "Ge", "Ge", "Ti", "Ti", "Ti", "Ti", "Ti", "Ge", "Ge", "Ge", "Ge", "Ge"], "cartesian_positions_angstrom": [[-4.109, -12.057, -16.121], [-8.167, -9.589, -16.078], [-4.092, -7.081, -16.06], [-8.116, -4.604, -16.05], [-4.013, -2.106, -16.003], [-10.307, -10.819, -15.411], [-1.953, -5.839, -15.38], [-1.947, -0.87, -15.199], [-6.057, -3.376, -15.138], [-6.134, -8.327, -15.107], [-6.124, -0.871, -14.694], [-10.309, -8.32, -14.689], [-1.915, -3.392, -14.596], [-6.319, -10.865, -14.518], [-6.032, -5.851, -14.43], [-4.046, -9.698, -13.965], [-8.315, -6.946, -13.8], [-8.18, -2.092, -13.714], [-3.785, -4.73, -13.487], [-4.042, -12.093, -13.364], [-8.29, -9.415, -13.305], [-4.003, -2.057, -13.268], [-8.104, -4.525, -13.199], [-3.996, -7.281, -13.167], [-9.076, -11.902, -13.084], [-2.002, -0.609, -12.345], [-6.093, -8.475, -12.196], [-5.957, -3.447, -12.164], [-10.307, -8.515, -11.652], [-1.741, -4.449, -11.605], [-10.897, -12.088, -11.346], [-4.094, -9.91, -11.305], [-7.194, -10.872, -11.094], [-6.849, -6.109, -11.038], [-4.004, -4.315, -10.677], [-1.882, -2.16, -10.24], [-6.404, -1.884, -10.102], [-10.312, -6.538, -9.915], [-10.291, -10.238, -9.467], [-4.421, -6.146, -8.868], [-4.126, -2.146, -8.736], [-4.504, -10.303, -8.711], [-8.101, -6.277, -8.597], [-7.955, -10.445, -8.511], [-8.354, -2.065, -8.44], [-8.223, -8.298, -7.206], [-8.304, -4.224, -7.216], [-4.226, -8.234, -7.353], [-4.166, -4.194, -7.294], [-4.124, -0.071, -7.243], [-0.046, 0.107, -7.258], [-10.409, -8.3, -5.994], [-2.097, -4.176, -5.928], [-6.186, -8.292, -5.866], [-6.215, -4.155, -5.911], [-10.394, -12.462, -5.949], [-6.238, -12.481, -5.882], [-10.389, -10.389, -4.298], [-2.078, -6.233, -4.298], [-6.233, -10.389, -4.298], [-6.233, -6.233, -4.298], [-6.233, -2.078, -4.298], [-2.078, -2.078, -4.298], [-8.311, -10.389, -2.695], [-8.311, -6.233, -2.695], [-4.156, -10.389, -2.695], [-4.156, -6.233, -2.695], [-4.156, -2.078, -2.695], [-8.311, -2.078, -2.695], [-8.311, -8.311, -1.348], [-8.311, -4.156, -1.348], [-4.156, -8.311, -1.348], [-4.156, -4.156, -1.348], [-4.156, 0.0, -1.348], [0.0, 0.0, -1.348], [-10.389, -8.311, 0.0], [-2.078, -4.156, 0.0], [-6.233, -8.311, 0.0], [-6.233, -4.156, 0.0], [-10.389, -12.467, 0.0], [-6.233, -12.467, 0.0], [-10.389, -10.389, 1.603], [-2.078, -6.233, 1.603], [-6.233, -10.389, 1.603], [-6.233, -6.233, 1.603], [-6.233, -2.078, 1.603], [-2.078, -2.078, 1.603], [-8.311, -10.389, 3.206], [-8.311, -6.233, 3.206], [-4.156, -10.389, 3.206], [-4.156, -6.233, 3.206], [-4.156, -2.078, 3.206], [-8.311, -2.078, 3.206], [-8.311, -8.311, 4.554], [-8.311, -4.156, 4.554], [-4.156, -8.311, 4.554], [-4.156, -4.156, 4.554], [-4.156, 0.0, 4.554], [0.0, 0.0, 4.554], [-10.39, -8.307, 5.909], [-2.079, -4.173, 5.888], [-6.234, -8.264, 5.9], [-6.234, -4.15, 5.918], [-10.388, -12.514, 5.924], [-6.233, -12.495, 5.876], [-6.225, -10.387, 7.414], [-2.069, -2.103, 7.486], [-10.392, -10.408, 7.486], [-2.1, -6.225, 7.524], [-6.244, -6.2, 7.56], [-6.231, -2.114, 7.593], [-8.267, -10.402, 9.031], [-4.191, -10.401, 9.032], [-4.085, -2.132, 9.155], [-8.349, -6.205, 9.155], [-8.364, -2.137, 9.156], [-4.152, -6.187, 9.169], [-8.266, -12.461, 10.384], [-8.318, -8.345, 10.386], [-4.165, -8.335, 10.392], [-0.078, 0.002, 10.405], [-8.416, -4.177, 10.61], [-4.076, -4.151, 10.631], [-6.217, -0.007, 11.624], [-10.39, -8.689, 11.681], [-6.249, -8.287, 11.758], [-6.25, -12.354, 11.87], [-6.258, -3.838, 11.852], [-2.075, -4.399, 12.243], [-6.153, -6.067, 12.92], [-11.012, -10.654, 13.304], [-6.54, -1.623, 13.517], [-10.336, -7.012, 13.526], [-2.088, -2.035, 13.552], [-6.043, -10.141, 13.591], [-4.601, -12.421, 13.931], [-8.48, -10.832, 14.138], [-4.394, -3.285, 14.308], [-8.139, -5.91, 14.362], [-4.057, -8.654, 14.418], [-4.237, -6.079, 14.544], [-8.195, -3.248, 14.831], [-8.231, -8.405, 14.897], [-4.273, -0.879, 15.035], [-2.083, -4.595, 15.238], [-10.888, -12.095, 15.715], [-6.173, -7.192, 15.834], [-6.362, -12.168, 15.879], [-10.299, -9.555, 15.894], [-6.194, -2.223, 16.121], [-1.958, -2.207, 16.32], [-6.16, -9.733, 16.396], [-10.392, -7.02, 16.381], [-6.175, -4.724, 16.442], [-8.313, -5.871, 17.211], [-3.999, -3.502, 17.102], [-8.292, -0.892, 17.255], [-8.425, -10.942, 17.071], [-4.112, -8.428, 17.141], [-8.28, -8.382, 17.814], [-4.107, -5.942, 17.92], [-8.258, -3.398, 17.87], [-4.087, -0.976, 17.877], [-4.135, -10.896, 17.983], [-6.221, -7.173, 18.685], [-2.022, -4.655, 18.773], [-6.16, -2.18, 18.758], [-6.256, -12.12, 18.69], [-10.312, -9.674, 18.681], [-6.181, -4.69, 19.35], [-2.037, -2.152, 19.329], [-10.323, -12.152, 19.328], [-6.238, -9.651, 19.349], [-10.336, -7.175, 19.355], [-4.105, -3.42, 20.169], [-8.265, -0.921, 20.139], [-8.283, -10.9, 20.22], [-4.126, -8.411, 20.127], [-8.266, -5.925, 20.219], [-4.119, -5.929, 20.83], [-8.27, -3.418, 20.832], [-4.101, -0.923, 20.853], [-4.118, -10.9, 20.814], [-8.277, -8.412, 20.878], [-6.185, -7.187, 21.619], [-2.039, -4.668, 21.575], [-6.199, -2.164, 21.581], [-6.169, -12.152, 21.616], [-10.37, -9.638, 21.616], [-6.186, -9.674, 22.31], [-10.35, -7.152, 22.304], [-6.213, -4.677, 22.246], [-2.039, -2.172, 22.274], [-10.336, -12.135, 22.267], [-4.111, -8.415, 23.135], [-8.251, -5.935, 23.148], [-4.158, -3.408, 23.045], [-8.239, -0.936, 23.102], [-8.281, -10.9, 23.114]]}, "structure_relaxed_in_r2scan": {"lattice_angstrom": [[-8.311, 0.0, 0.0], [-4.156, -12.467, 0.0], [-0.106, 6.15, 39.852]], "species": ["Ge", "Ge", "Ge", "Ge", "Ge", "Ti", "Ti", "Ti", "Ti", "Ti", "Ge", "Ge", "Ge", "Ge", "Ge", "Ge", "Ge", "Ge", "Ge", "Ti", "Ti", "Ti", "Ti", "Ti", "Ge", "As", "As", "As", "As", "As", "As", "Ti", "In", "In", "Ti", "In", "In", "In", "In", "As", "As", "As", "As", "As", "As", "Al", "Al", "Al", "Al", "Al", "Al", "As", "As", "As", "As", "As", "As", "In", "In", "In", "In", "In", "In", "As", "As", "As", "As", "As", "As", "Al", "Al", "Al", "Al", "Al", "Al", "As", "As", "As", "As", "As", "As", "In", "In", "In", "In", "In", "In", "As", "As", "As", "As", "As", "As", "Al", "Al", "Al", "Al", "Al", "Al", "As", "As", "As", "As", "As", "As", "In", "In", "In", "In", "In", "In", "As", "As", "As", "As", "As", "As", "Al", "Al", "Al", "Al", "Al", "Al", "As", "As", "As", "As", "As", "As", "Ge", "Ti", "Ti", "Ti", "Ti", "Ti", "Ge", "Ge", "Ge", "Ge", "Ge", "Ge", "Ge", "Ge", "Ge", "Ti", "Ge", "Ti", "Ti", "Ti", "Ti", "Ge", "Ge", "Ge", "Ge", "Ge", "Ge", "Ge", "Ge", "Ge", "Ti", "Ti", "Ti", "Ti", "Ti", "Ge", "Ge", "Ge", "Ge", "Ge", "Ge", "Ge", "Ge", "Ge", "Ge", "Ti", "Ti", "Ti", "Ti", "Ti", "Ge", "Ge", "Ge", "Ge", "Ge", "Ge", "Ge", "Ge", "Ge", "Ge", "Ti", "Ti", "Ti", "Ti", "Ti", "Ge", "Ge", "Ge", "Ge", "Ge"], "cartesian_positions_angstrom": [[-4.078, -12.044, -16.125], [-8.15, -9.546, -16.102], [-4.07, -7.077, -16.118], [-8.116, -4.561, -16.069], [-3.994, -2.07, -16.096], [-10.276, -10.782, -15.408], [-1.935, -5.819, -15.42], [-1.919, -0.879, -15.209], [-6.035, -3.35, -15.188], [-6.105, -8.31, -15.111], [-6.095, -0.834, -14.718], [-10.301, -8.286, -14.685], [-1.89, -3.384, -14.612], [-6.315, -10.864, -14.591], [-6.058, -5.836, -14.588], [-4.022, -9.706, -13.963], [-8.314, -6.912, -13.821], [-8.129, -2.078, -13.821], [-3.854, -4.726, -13.796], [-4.085, -12.113, -13.37], [-8.252, -9.379, -13.328], [-3.994, -2.031, -13.362], [-8.042, -4.487, -13.21], [-3.993, -7.226, -13.182], [-9.168, -11.83, -13.073], [-2.062, -0.651, -12.325], [-6.037, -8.538, -12.279], [-5.858, -3.348, -12.238], [-10.312, -8.528, -11.637], [-1.749, -4.461, -11.648], [-10.952, -12.134, -11.32], [-4.09, -9.939, -11.301], [-7.219, -10.884, -11.118], [-6.951, -6.24, -11.119], [-4.134, -4.914, -11.157], [-2.054, -2.243, -10.203], [-6.32, -1.918, -10.063], [-10.319, -6.543, -9.862], [-10.289, -10.258, -9.465], [-4.435, -6.166, -8.808], [-4.147, -2.058, -8.585], [-4.51, -10.325, -8.691], [-8.075, -6.286, -8.603], [-7.946, -10.427, -8.51], [-8.381, -2.087, -8.508], [-8.236, -8.299, -7.201], [-8.306, -4.208, -7.233], [-4.231, -8.242, -7.35], [-4.168, -4.182, -7.294], [-4.131, -0.015, -7.186], [-0.045, 0.074, -7.274], [-10.417, -8.308, -5.974], [-2.094, -4.176, -5.92], [-6.192, -8.297, -5.855], [-6.222, -4.157, -5.9], [-10.415, -12.455, -5.922], [-6.219, -12.472, -5.861], [-10.389, -10.389, -4.298], [-2.078, -6.233, -4.298], [-6.233, -10.389, -4.298], [-6.233, -6.233, -4.298], [-6.233, -2.078, -4.298], [-2.078, -2.078, -4.298], [-8.311, -10.389, -2.695], [-8.311, -6.233, -2.695], [-4.156, -10.389, -2.695], [-4.156, -6.233, -2.695], [-4.156, -2.078, -2.695], [-8.311, -2.078, -2.695], [-8.311, -8.311, -1.348], [-8.311, -4.156, -1.348], [-4.156, -8.311, -1.348], [-4.156, -4.156, -1.348], [-4.156, 0.0, -1.348], [0.0, 0.0, -1.348], [-10.389, -8.311, 0.0], [-2.078, -4.156, 0.0], [-6.233, -8.311, 0.0], [-6.233, -4.156, 0.0], [-10.389, -12.467, 0.0], [-6.233, -12.467, 0.0], [-10.389, -10.389, 1.603], [-2.078, -6.233, 1.603], [-6.233, -10.389, 1.603], [-6.233, -6.233, 1.603], [-6.233, -2.078, 1.603], [-2.078, -2.078, 1.603], [-8.311, -10.389, 3.206], [-8.311, -6.233, 3.206], [-4.156, -10.389, 3.206], [-4.156, -6.233, 3.206], [-4.156, -2.078, 3.206], [-8.311, -2.078, 3.206], [-8.311, -8.311, 4.554], [-8.311, -4.156, 4.554], [-4.156, -8.311, 4.554], [-4.156, -4.156, 4.554], [-4.156, 0.0, 4.554], [0.0, 0.0, 4.554], [-10.388, -8.314, 5.904], [-2.079, -4.175, 5.887], [-6.235, -8.269, 5.902], [-6.233, -4.154, 5.917], [-10.387, -12.514, 5.925], [-6.235, -12.491, 5.873], [-6.231, -10.392, 7.421], [-2.075, -2.098, 7.476], [-10.382, -10.41, 7.489], [-2.094, -6.236, 7.513], [-6.248, -6.206, 7.558], [-6.221, -2.119, 7.588], [-8.269, -10.422, 9.046], [-4.186, -10.404, 9.021], [-4.084, -2.125, 9.149], [-8.354, -6.233, 9.144], [-8.366, -2.14, 9.124], [-4.148, -6.19, 9.145], [-8.268, -12.473, 10.433], [-8.325, -8.367, 10.408], [-4.176, -8.333, 10.378], [-0.048, -0.009, 10.387], [-8.438, -4.189, 10.574], [-4.07, -4.157, 10.613], [-6.225, -0.035, 11.669], [-10.421, -8.672, 11.692], [-6.243, -8.333, 11.774], [-6.199, -12.366, 11.858], [-6.279, -3.915, 11.75], [-2.076, -4.372, 12.216], [-6.176, -6.11, 12.88], [-10.966, -10.644, 13.342], [-6.468, -1.857, 13.427], [-10.341, -6.954, 13.504], [-2.122, -2.013, 13.561], [-5.992, -10.223, 13.613], [-4.512, -12.508, 13.955], [-8.458, -10.801, 14.125], [-4.366, -3.289, 14.309], [-8.154, -5.903, 14.318], [-4.031, -8.645, 14.442], [-4.256, -6.046, 14.51], [-8.209, -3.247, 14.886], [-8.224, -8.386, 14.949], [-4.277, -0.86, 15.004], [-2.096, -4.586, 15.33], [-10.844, -12.036, 15.891], [-6.164, -7.179, 15.869], [-6.346, -12.169, 15.879], [-10.296, -9.53, 15.958], [-6.192, -2.165, 16.119], [-1.992, -2.185, 16.362], [-6.117, -9.721, 16.402], [-10.41, -7.006, 16.378], [-6.181, -4.702, 16.493], [-8.303, -5.878, 17.206], [-4.044, -3.473, 17.12], [-8.316, -0.863, 17.265], [-8.373, -10.908, 17.092], [-4.107, -8.404, 17.194], [-8.276, -8.376, 17.837], [-4.125, -5.914, 17.952], [-8.265, -3.388, 17.864], [-4.12, -0.94, 17.854], [-4.141, -10.864, 18.032], [-6.23, -7.14, 18.705], [-2.021, -4.65, 18.721], [-6.177, -2.159, 18.775], [-6.26, -12.115, 18.707], [-10.325, -9.639, 18.732], [-6.205, -4.658, 19.344], [-2.051, -2.15, 19.361], [-10.341, -12.119, 19.338], [-6.239, -9.629, 19.367], [-10.351, -7.144, 19.392], [-4.117, -3.415, 20.153], [-8.281, -0.892, 20.12], [-8.289, -10.893, 20.213], [-4.128, -8.392, 20.149], [-8.267, -5.907, 20.227], [-4.13, -5.906, 20.84], [-8.284, -3.389, 20.795], [-4.132, -0.92, 20.833], [-4.124, -10.882, 20.841], [-8.271, -8.4, 20.838], [-6.199, -7.168, 21.648], [-2.042, -4.648, 21.581], [-6.218, -2.154, 21.637], [-6.192, -12.142, 21.603], [-10.364, -9.625, 21.642], [-6.19, -9.662, 22.311], [-10.35, -7.125, 22.313], [-6.214, -4.657, 22.236], [-2.054, -2.157, 22.305], [-10.354, -12.121, 22.265], [-4.114, -8.397, 23.12], [-8.253, -5.888, 23.15], [-4.151, -3.412, 23.044], [-8.266, -0.908, 23.098], [-8.281, -10.896, 23.088]]}}], "notes_on_the_results": {"notes": ["in cells 1, 2, 3 and 4 the two interfaces together are rich in the semiconductor's anions, as the search could choose among a face's endings and add atoms; a real contact with fewer to draw on could have another barrier", "the search could add or remove atoms at the chemical potentials given, as if from a reservoir, and the interface energy includes what that gained; had the two crystals been their only source, with pure elements left over or the alloy's proportions shifted, the same cells would give 1.46 J/m², or less if those elements reacted in turn", "along (001) this ordered alloy is a stack of pure planes, and the search tried only three of each face's four endings, so which parent compound's layer meets the contact, and a surplus of up to a plane, may come from that limit or from only a slight preference"]}, "run_times": ["structure search with the learned potential PET-MAD, 7 runs (126 to 201 atoms): 598 to 1,039 s each on 16 vCPUs (AMD EPYC, Intel Xeon).", "r²SCAN relaxation in our DFT code, 4 runs (189 to 199 atoms): 370 to 1,321 s each on 60 vCPUs (AMD EPYC, Intel Xeon).", "r²SCAN single point in our DFT code (192 atoms): 325 s on 60 vCPUs (AMD EPYC).", "r²SCAN single point in our DFT code, 3 runs (189 to 199 atoms): 214 to 294 s each on 60 vCPUs (Intel Xeon)."]}